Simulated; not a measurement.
{"formula": "MgIr3Ga2", "space_group": "P4/mmm", "property": "surface energy and work function", "of": {"face": "(1 0 3)", "termination": "MgIr3Ga2, with MgIr3Ga2 at 2.15 Å beneath it as cut"}, "method": {"name": "r²SCAN on a slab", "program": "dft", "known_error": "In our r²SCAN tests, work functions were 0.2 eV too low on average and up to 0.7 (37 faces of 16 crystals), and five elements' mean surface energies within 21% of measurement; compounds' are untested."}, "notes": ["The surface stress is rough: in our test on one face of a metal, it went from 0.8 to 1.9 N/m with the mesh and the thickness.", "The slab is bare and stoichiometric. A learned potential (PET-OMat) chose its cut and starting positions, from which r²SCAN relaxed it. A reconstruction may have been missed, and no other thickness was tried.", "The values leave out spin–orbit coupling."], "structure": {"cell": {"a": 3.039, "c": 9.136}, "sites": [["Mg", "1a", 0, 0, 0], ["Ir", "1d", 0.5, 0.5, 0.5], ["Ir", "2h", 0.5, 0.5, 0.1779], ["Ga", "2g", 0, 0, 0.3306]], "relaxed_in": "r²SCAN", "starting_structure": "a calculated one from the Alexandria database", "slab": {"atoms": 30, "thickness_A": 10.8, "surface_cell": {"a": 3.04, "b": 12.91, "gamma": 90.0}}}, "values": {"surface_energy_J_per_m2": 1.9, "work_function_eV": 4.81, "tensile_surface_stress_averaged_over_directions_N_per_m": 3.8, "outer_atoms_move_out_from_slab_middle_A": {"Ir": {"least": -0.17, "greatest": -0.06}, "Ga": 0.16, "Mg": 0.17}}, "ground_state": {"method": "r²SCAN", "program": "dft", "energy_above_hull_meV_per_atom": 16, "magnetic_order": "none"}, "notes_on_the_results": {"notes": ["The cut breaks 20.4 Ir–Ga (2.56 to 2.65 Å), 12.7 Ir–Ir (2.94 to 3.04 Å), 10.2 Mg–Ir (2.69 Å), 7.6 Ga–Ga (3.04 to 3.10 Å), 5.1 Mg–Ga (3.02 Å) and 2.5 Mg–Mg (3.04 Å) bonds per nm², for the two new faces together."]}, "run_times": {"this_property": ["The learned potential PET-OMat, first guess at the structure, which DFT may not use (6 atoms): 8 s on 4 vCPUs (AMD EPYC).", "The learned potential PET-OMat, screening and relaxations of candidate slabs, 3 runs (at most 112 atoms): from 17 s (1 face) to 2.4 min (14 faces) on 16 vCPUs (Intel Xeon), summing to 3.3 min.", "r²SCAN relaxation in a fixed cell, 4 runs (cell with vacuum): from 14 s (12 atoms, 144 k-points, 4 steps) to 80 s (60 atoms, 36 k-points, 5 steps) on 16 vCPUs, summing to 2.5 min.", "r²SCAN single point, 5 runs: from 15 s (12 atoms, 1,782 k-points) to 2.0 min (60 atoms, 81 k-points, cell with vacuum) on 16 vCPUs, summing to 3.6 min.", "r²SCAN single point, 3 runs: from 16 s (6 atoms, 2,592 k-points) to 40 s (6 atoms, 2,790 k-points) on 4 vCPUs (AMD EPYC), summing to 92 s.", "Together these used 2.6 vCPU-hours.", "These runs were for 4 cuts of its faces together."]}}